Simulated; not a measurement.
{"formula": "Ge", "space_group": "Fd-3m", "property": "point defect", "of": {"defect": "Mo on Ge's site"}, "method": {"name": "DD-RSH-CAM supercell at one k-point, with the atoms relaxed from where r²SCAN left them after a search in PBEsol, and corrected for its size, with r²SCAN's changes of energy in a larger supercell of 128 atoms", "program": "VASP 6.6.1, with our DFT code for the band gap and the permittivities, and pydefect 0.10.1 for the correction", "known_error": "Only four levels of V to Ni in semiconductors were checked, which were 0.5 eV from measured ones on average and up to 1.2; those tests had no larger supercell, no relaxation in the hybrid and no 4d or 5d guest. This method failed a later check on impurities in Ge, which was that check's only host with a gap under 1 eV. It missed 3 of 7 measured levels, and we allowed at most a fifth. With each missed one put at a band edge, it was off by 30% of the gap on average, and a guess of mid-gap by 38%. That leaves out 23 more, which it hadn't settled or hadn't been run for."}, "notes": ["Where Mo has a partly filled d or f shell, its levels are less sure, since its starting structures and spins come from semilocal functionals, and a hybrid too can misplace such a shell.", "Each charge's spin was chosen at a k-point that splits degenerate levels, and in PBEsol unless another came close there, so a higher one may be the true one. Only the nearest neighbours are listed, so longer bonds may be left out."], "caution": "Some of these results are doubtful; see the notes after them.", "structure": {"origin_choice": 2, "cell": {"a": 5.673}, "sites": [["Ge", "8a", 0.125, 0.125, 0.125]], "relaxed_in": "r²SCAN", "starting_structure": "a measured one from the Crystallography Open Database"}, "values": {"host_band_gap_eV": 0.69, "stable_charges": [0], "further_charges_may_be_stable": true, "transition_levels": []}, "ground_state": {"method": "r²SCAN", "program": "our DFT code", "energy_above_hull_meV_per_atom": 0, "magnetic_order": "none"}, "notes_on_the_results": {"notes": ["Charges from +2 to −4 were calculated, in a supercell of 54 atoms whose images lie 12.0 Å apart. There, at one mean-value k-point, away from Γ, VASP relaxed 33 defect structures with PBEsol, and then, with r²SCAN, the best at each charge that the defect held. A relaxation stops, often at its first step in the second functional, once it is predicted to gain under 4 meV more in the first or 8 meV in the second, and that gain is counted. One that runs out of steps may have up to 50 meV left. The size correction (after Kumagai and Oba) uses a static permittivity of 17.5. Across a direct gap of only 0.37 eV that permittivity may be too large, and so the correction too small.", "VASP then relaxed the perfect cell and seven of the defect's structures in DD-RSH-CAM, on the same lattice. The perfect cell's atoms hardly moved. The valence-band top is the perfect cell's highest level, moved by r²SCAN's step from its k-point to the true top, and the gap of 0.7 eV is DD-RSH-CAM's by our DFT code. DD-RSH-CAM's share of exact exchange falls from 100% at short range to 6% at long range, which is the inverse of the crystal's electronic permittivity, and is half way between at 0.4 Å.", "With r²SCAN, VASP also relaxed the states that are stable or nearly so in a larger supercell, of 128 atoms whose images lie 16.0 Å apart, and corrected them likewise. That changed their energies by +0.03 eV at 0, 0.00 eV at −1 and −0.06 eV at −2. DD-RSH-CAM wasn't run in that cell, and its energies at those charges are given the same changes.", "The defect is neutral at every Fermi level, with no level found in the gap. No positive state was found to be stable in the gap. No negative state was found to be stable in the gap (though the crossing (0/−1) lies only 0.13 eV inside the conduction band).", "Counting from the valence-band top, the study from r²SCAN's energies, in HSE06's gap of 0.8 eV, has (0/−1) at 0.66 eV. That puts (0/−1) 0.11 eV below HSE06's conduction-band bottom.", "At a charge of 0, with two unpaired electrons and 85% of the atoms' spin on one Mo, it has 4 Ge at 2.48 to 2.51 Å, where Ge had 4 Ge at 2.46 Å.", "The defect's own relaxation in DD-RSH-CAM gained 0.01 eV at +2, 0.00 eV at 0, 0.00 eV at −1, 0.01 eV at −2, 0.07 eV at −3 and 0.01 eV at −4.", "In r²SCAN another spin lay about as low at a charge of −1. The hybrid may not have been run with that spin, so such a charge may be more stable than it seems here.", "The functionals r²SCAN, HSE06 and DD-RSH-CAM disagree on whether this defect can turn negative (an acceptor level): in r²SCAN it is stable at a charge of 0 and −1; in HSE06 and DD-RSH-CAM at 0. A level counts here however deep it is, and needn't dope the crystal. Further charges may be stable in each. No level has a value in two of them. These results aren't independent: each hybrid starts from r²SCAN's structures and spins and tries no other charge, and r²SCAN takes HSE06's band edges.", "Across a series of dopants on Ge's site in this crystal, r²SCAN, HSE06 and DD-RSH-CAM mostly agree on the trend of the levels that all three give as values. Among 17 dopants, 51 pairs of those levels have the same charges and lie at least 5% of the gap apart in some functional, and all three put 48 of these pairs in the same order. That leaves out any level that one of them doesn't settle, on which they may agree less. On whether a dopant can turn positive, negative, both or neither anywhere in the gap, they agree for 21 of the 24 whose stable charges all three give.", "The remaining notes are on the crystal's structure and ground state.", "In r²SCAN, a gap as narrow as this crystal's is often half the real one, or less."]}, "run_times": {"this_property": ["Our DFT code, r²SCAN DFPT permittivity and Born charges with their ground state (2 atoms, 9×9×9 k-mesh, further k-points of its own for the field's response): 17 s on 4 vCPUs (Intel Xeon).", "Our DFT code, RPA@r²SCAN dielectric matrix at one q-point with its ground state (2 atoms, 2×2×2 k-mesh, 410 empty bands, 150 eV screening cutoff): 4 s on 4 vCPUs (Intel Xeon).", "Our DFT code, DD-RSH-CAM single point (2 atoms, 7×7×7 k-mesh): 5 s on 16 vCPUs (AMD EPYC).", "Our DFT code, DD-RSH-CAM's screened stand-in single point with band energies (2 atoms, 7×7×7 k-mesh, bands at 3 k-points): 13 s on 16 vCPUs (AMD EPYC).", "Our DFT code, r²SCAN single point (2 atoms, 6×6×6 k-mesh): 4 s on 4 vCPUs (Intel Xeon).", "Our DFT code, HSE06 single point with band energies (2 atoms, 7×7×7 k-mesh, bands at 3 k-points): 10 s on 16 vCPUs (AMD EPYC).", "Our DFT code, r²SCAN single point with band energies (2 atoms, 7×7×7 k-mesh, bands at 4 k-points): 5 s on 4 vCPUs (Intel Xeon).", "Our DFT code, r²SCAN DFPT Γ-point phonons, permittivity and Born charges with their ground state (2 atoms, 9×9×9 k-mesh, further k-points of its own for the field's response): 20 s on 4 vCPUs (Intel Xeon).", "pydefect, finite-size charge corrections, 45 runs: 2 to 4 s each on 4 vCPUs, summing to 1.7 min.", "Its runs, timed or not, include those on the perfect crystal, and the semilocal search for the defect's structures."]}}